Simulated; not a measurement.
{"formula": "TiSnO3", "space_group": "R-3", "property": "Seebeck coefficient against doping and temperature", "of": {"carriers": "holes"}, "method": {"name": "Boltzmann equation at a constant relaxation time, on r²SCAN's bands with spin–orbit coupling and without rVV10", "program": "The DFT code and BoltzTraP2 26.3.1"}, "notes": ["BoltzTraP2 interpolated the bands from 284 k-points that symmetry leaves distinct, and misses further points near the edges by about 2 meV.", "Each mass is that of one parabolic band with as many holes and the same conductivity or Seebeck coefficient. Those are of the holes alone, and count the undoped crystal's own among them.", "The values without an axis are for grains of all orientations side by side.", "While one sign of carrier conducts, the coefficient depends on how the relaxation time changes with energy, and not on its length. The second set of values has scattering in proportion to the density of states, which in doped crystals missed measurements by more, nearly always falling short, and sometimes had the wrong sign.", "The highest power factor is sought among the dopings of 10¹⁷ to 10²¹ per cm³ that give the coefficient the carriers' own sign, and leave the Fermi level within 0.5 eV of the gap.", "Doping only moves the Fermi level in the static crystal's bands, which is crude at 10²¹ per cm³. Phonon drag and polarons are left out, and whether the crystal can be so doped or so heated isn't calculated.", "The remaining notes are on the crystal's structure and ground state.", "The gap in r²SCAN+rVV10 is typically 20 to 30% too narrow, by our tests."], "caution": "Some of these results are doubtful; see the notes after them.", "values": {"net_doping_per_cm3": [1e+18, 1e+19, 1e+20, 1e+21], "seebeck_coefficient_microvolt_per_K": {"300 K": [392, 203, 64, null], "600 K": [484, 289, 119, null], "900 K": [535, 343, 162, null]}, "seebeck_coefficient_with_scattering_by_density_of_states_microvolt_per_K": {"300 K": [341, 158, 37, null], "600 K": [431, 238, 76, null], "900 K": [482, 287, 110, null]}, "seebeck_coefficient_by_axis_microvolt_per_K": {"a": {"300 K": [392, 203, 64, null], "600 K": [484, 289, 119, null], "900 K": [535, 343, 162, null]}, "c": {"300 K": [393, 204, 65, null], "600 K": [485, 290, 119, null], "900 K": [532, 342, 160, null]}}, "conductivity_over_relaxation_time_1e18_per_ohm_m_s": {"300 K": [0.061, 0.61, 5.6, null], "600 K": [0.058, 0.57, 5.4, null], "900 K": [0.055, 0.54, 5.1, null]}, "conductivity_over_relaxation_time_by_axis_1e18_per_ohm_m_s": {"a": {"300 K": [0.071, 0.7, 6.4, null], "600 K": [0.067, 0.66, 6.2, null], "900 K": [0.064, 0.63, 5.9, null]}, "c": {"300 K": [0.042, 0.42, 3.9, null], "600 K": [0.04, 0.4, 3.7, null], "900 K": [0.038, 0.38, 3.6, null]}}, "undoped_seebeck_coefficient_microvolt_per_K": {"900 K": 477}, "undoped_seebeck_coefficient_with_scattering_by_density_of_states_microvolt_per_K": {"900 K": 662}, "undoped_seebeck_coefficient_by_axis_microvolt_per_K": {"a": {"900 K": 501}, "c": {"900 K": 402}}, "undoped_conductivity_over_relaxation_time_1e18_per_ohm_m_s": {"900 K": 0.0074}, "undoped_conductivity_over_relaxation_time_by_axis_1e18_per_ohm_m_s": {"a": {"900 K": 0.0084}, "c": {"900 K": 0.0054}}, "undoped_carriers_of_each_sign_per_cm3": {"900 K": 1.2e+17}, "fermi_level_below_the_valence_band_top_eV": {"300 K": [-0.05, 0.02, 0.16, null], "600 K": [-0.16, -0.04, 0.14, null], "900 K": [-0.29, -0.11, 0.12, null]}, "conductivity_mass_in_electron_masses": {"300 K": [0.46, 0.47, 0.51, null], "600 K": [0.49, 0.49, 0.52, null], "900 K": [0.52, 0.52, 0.55, null]}, "seebeck_mass_in_electron_masses": {"300 K": [0.46, 0.46, 0.47, null], "600 K": [0.47, 0.47, 0.48, null], "900 K": [0.48, 0.48, 0.49, null]}, "highest_power_factor_over_relaxation_time_1e10_W_per_m_K2_s": {"300 K": 2.8, "600 K": 7.7, "900 K": 14}, "doping_at_that_power_factor_per_cm3": {"300 K": 3e+19, "600 K": 8e+19, "900 K": 1e+20}, "seebeck_coefficient_at_that_power_factor_microvolt_per_K": {"300 K": 130, "600 K": 136, "900 K": 139}, "gap_of_these_bands_eV": 1.24}, "structure": {"cell": {"a": 5.061, "c": 20.541}, "sites": [["Ti", "6c", 0, 0, 0.1701], ["Sn", "6c", 0, 0, 0.393], ["O", "18f", 0.0012, 0.3554, 0.5519]], "relaxed_in": "r²SCAN+rVV10", "starting_structure": "a calculated one from the Materials Project"}, "ground_state": {"method": "r²SCAN+rVV10", "program": "dft", "energy_above_hull_meV_per_atom": 27, "magnetic_order": "none"}, "notes_on_the_results": {"notes": ["The bands have a gap of 1.24 eV, against a gap of 1.25 eV without spin–orbit coupling.", "Within 0.3 eV of their top, the valence bands have maxima at Γ (one valley).", "The undoped values hang on the gap, and the coefficient above all on the assumption that electrons and holes have the same relaxation time. At 300 and 600 K the gap is too wide for the sums to give them.", "A null Seebeck coefficient at one doping is where the Fermi level would lie over 0.5 eV beyond the gap, which wasn't calculated."], "on_the_method": {"known_error": "In our only tests with gaps over 1 eV in r²SCAN, on three oxides and TiCoSb, whose gaps reach 2.2 eV, it fell short of all 14 measured coefficients, typically by a third."}}, "run_times": {"this_property": ["r²SCAN single point, 2 runs (10 atoms): 6 s (81 k-points) and 10 s (256 k-points) on 4 vCPUs (AMD EPYC).", "r²SCAN single point with band energies, 3 runs (10 atoms, 81 k-points): from 8 s (bands at 33 k-points) to 10 s (bands at 69 k-points) on 4 vCPUs (AMD EPYC), summing to 26 s.", "r²SCAN+SOC single point with band energies, 3 runs (10 atoms, 81 k-points): from 12 s (bands at 46 k-points) to 29 s (bands at 210 k-points) on 16 vCPUs (AMD EPYC), summing to 55 s.", "BoltzTraP2, band interpolation and Boltzmann transport (10 atoms, 7 bands, 284 irreducible k-points): 5 s on 4 vCPUs (AMD EPYC).", "BoltzTraP2, band interpolation and search for valleys (10 atoms, 7 bands, 284 irreducible k-points): 3 s on 4 vCPUs (AMD EPYC).", "Together these used 18 vCPU-minutes."]}}